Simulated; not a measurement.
{"formula": "Hf2Cr3Fe", "space_group": "C2/m", "property": "Bader charges", "method": {"name": "r²SCAN, with Bader's analysis of the density", "program": "our DFT code", "known_error": "In our tests on over 100 crystals, our DFT code's and VASP's mean charges of an element differed by 0.01 e in the median, and by about 0.3 e at most, in perchlorates, where our DFT code's match a calculation with all the electrons."}, "notes": ["A Bader charge is not an oxidation state: in a salt it's usually smaller, and in an alloy it also counts how the atoms share the space.", "Our own script averages the atoms' charges, and gives any maximum of the density on a bond between two like atoms of a non-metal or metalloid to those atoms.", "Electrons between the atoms, as in an electride, count as an atom's unless the density has a maximum there.", "The values leave out spin–orbit coupling.", "The remaining notes are on the crystal's structure and ground state.", "r²SCAN puts the magnetic metals Cr, Fe and Co too low in energy beside many of their compounds, so one that has been made can seem unstable, most of all where that element is among its competing phases.", "r²SCAN can give a metal moments that are too large, or that the real one lacks, and can choose the wrong order."], "structure": {"cell": {"a": 8.434, "b": 5.147, "c": 4.968, "beta": 122.53}, "sites": [["Hf", "4i", 0.3746, 0, 0.6256], ["Cr", "2a", 0, 0, 0], ["Cr", "4e", 0.25, 0.25, 0], ["Fe", "2c", 0, 0, 0.5]], "relaxed_in": "r²SCAN", "starting_structure": "a calculated one from the Alexandria database"}, "values": {"mean_charges_e": {"Hf": 1.2, "Cr": -0.44, "Fe": -1.08}, "mean_basin_volumes_Å3": {"Hf": 14.9, "Cr": 14.9, "Fe": 16.4}}, "ground_state": {"method": "r²SCAN", "program": "our DFT code", "energy_above_hull_meV_per_atom": 105, "magnetic_order": "ferrimagnetic"}, "notes_on_the_results": {"notes": ["The remaining notes are on the crystal's structure and ground state.", "The crystal's relaxation began in space group R-3m with 6 atoms in the primitive cell, and didn't keep that symmetry."]}, "run_times": {"this_property": ["Our DFT code, r²SCAN single point with Bader charges (6 atoms, 10×10×10 k-mesh, spin-polarised): 54 s on 16 vCPUs (AMD EPYC)."]}}